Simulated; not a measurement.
{"formula": "Pd12Zn3As", "space_group": "P4/mmm", "property": "relaxed structure and formation energy", "method": {"name": "r²SCAN", "program": "dft", "known_error": "On alloys and other crystals with few anions or none in our tests, it missed measured formation enthalpies by 0.05 eV per atom and volumes by 1.5% on average. Its competing phases and elements may have used any of our builds. Put on one zero, their energies agreed within 0.13 meV per atom in nine of ten, but about one magnetic run in fifty ended in another state."}, "notes": ["A learned potential took the relaxation's first steps, and DFT finished it. No distortion of lower symmetry was looked for, except any that an order of spins or orbitals brings, so the crystal may be unstable against one.", "The hull is built from a list of measured and predicted phases of these elements, in the same method. Most of those were relaxed by a learned potential and then loosely by DFT, which in a few left the potential's cell as it was.", "In our tests the cohesive energies of 22 transition metals missed by 0.4 eV per atom on average, and a compound carries its elements' errors in proportion.", "The states at the Fermi level are averaged over about 0.1 eV.", "A label such as Pd1 counts that element's sites, in the structure's order.", "The formation energy is relative to fcc Pd (ferromagnetic in r²SCAN, unlike the real metal; the moments lower that metal by about 10 meV per Pd atom), hcp Zn and black As (not its usual form).", "Our list of phases has no other structure of this formula, so none was compared."], "structure": {"cell": {"a": 3.869, "c": 15.672}, "sites": [["Pd", "1a", 0, 0, 0], ["Pd", "1b", 0, 0, 0.5], ["Pd", "2g", 0, 0, 0.2488], ["Pd", "4i", 0, 0.5, 0.1238], ["Pd", "4i", 0, 0.5, 0.3731], ["Zn", "1c", 0.5, 0.5, 0], ["Zn", "2h", 0.5, 0.5, 0.2467], ["As", "1d", 0.5, 0.5, 0.5]], "relaxed_in": "r²SCAN", "before_relaxation": {"source": "a guess, made by putting other elements into a known structure and scaling its cell", "space_group": "P4/mmm", "cell": {"a": 3.924, "c": 15.762}, "sites": [["Pd", "1a", 0, 0, 0], ["Pd", "1b", 0, 0, 0.5], ["Pd", "2g", 0, 0, 0.245], ["Pd", "4i", 0, 0.5, 0.122], ["Pd", "4i", 0, 0.5, 0.3666], ["Zn", "1c", 0.5, 0.5, 0], ["Zn", "2h", 0.5, 0.5, 0.2421], ["As", "1d", 0.5, 0.5, 0.5]]}}, "values": {"formation_energy_eV_per_atom": -0.293, "energy_above_hull_meV_per_atom": 80, "cohesive_energy_eV_per_atom": 3.82, "band_gap_eV": 0.0, "states_at_fermi_level_per_eV_per_atom": 0.88, "unenhanced_sommerfeld_coefficient_mJ_per_K2_per_mol_of_atoms": 2.08, "density_g_per_cm3": 10.96, "volume_Å3_per_atom": 14.66, "magnetic_order": "none", "dimensions_of_bonding": 3, "is_polar": false, "nearest_neighbours_Å": {"Pd–Zn": 2.73, "Pd–As": 2.74, "Pd–Pd": 2.74}, "neighbours": {"Pd1, Pd3 and Pd4": "4 Zn at 2.73 to 2.74 Å and 8 Pd at 2.74 to 2.75 Å [cuboctahedron]", "Pd2": "4 As at 2.74 Å and 8 Pd at 2.77 Å", "Pd5": "8 Pd (4 at 2.74, 2 at 2.75 and 2 at 2.77 Å), 2 Zn at 2.77 Å and 2 As at 2.77 Å", "Zn1 and Zn2": "12 Pd at 2.73 to 2.77 Å [cuboctahedron]", "As": "12 Pd (4 at 2.74 and 8 at 2.77 Å) [AsPd₁₂ cuboctahedron]"}, "shortest_distances_of_other_pairs_Å": {"Zn–Zn": 3.87}, "lowest_mixture_of_other_formulas": [{"formula": "Pd2Zn", "space_group": "Pnma", "share_of_atoms": 0.531, "formation_energy_eV_per_atom": -0.48, "structure_is_from": "the Materials Project"}, {"formula": "Pd5As", "space_group": "C2/m", "share_of_atoms": 0.375, "formation_energy_eV_per_atom": -0.273, "structure_is_from": "the Materials Project"}, {"formula": "Pd8Zn", "space_group": "I4/mmm", "share_of_atoms": 0.094, "formation_energy_eV_per_atom": -0.166, "structure_is_from": "OQMD"}], "energy_above_that_mixture_meV_per_atom": 80}, "notes_on_the_results": {"notes": ["Through its 4 As, Pd2 shares edges with 12 Pd, and corners with 20 Pd (Pd–As–Pd 120 to 180°). Through its 2 As, Pd5 shares edges with 3 Pd, and corners with 16 Pd (Pd–As–Pd 59 to 180°). That count leaves out Zn.", "No lower state came from starting with parallel or opposed spins."]}, "run_times": {"relaxation_and_ground_state": ["The learned potential PET-MAD, first guess at the structure, which DFT may not use (16 atoms): 9 s on 4 vCPUs (AMD EPYC).", "r²SCAN single point, 3 runs (16 atoms): from 17 s (196 k-points, light settings) to 36 s (36 k-points, spin-polarised) on 4 vCPUs (Intel Xeon), summing to 73 s.", "r²SCAN single point, 19 runs: from 11 s (16 atoms, 243 k-points, spin-polarised, light settings) to 49 s (32 atoms, 98 k-points, spin-polarised, light settings) on 16 vCPUs (Intel Xeon), summing to 5.9 min.", "r²SCAN relaxation (16 atoms, 196 k-points, 5 steps): 15 s on 16 vCPUs (AMD EPYC).", "r²SCAN single point with band energies (16 atoms, 196 k-points, bands at 111 k-points): 15 s on 16 vCPUs (AMD EPYC).", "Together these used 1.8 vCPU-hours."]}}